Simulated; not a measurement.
{"molecule": "InCl2(NMe3)", "what": "The cross section and rate for the ionisation of dichloro(trimethylamine)indium by electrons, with its polarisability, in the gas", "formula": "C3H9Cl2InN", "ligands": {"NMe3": "trimethylamine"}, "about": "Each species is calculated as one molecule in vacuum, in its lowest form found. Molecules are chosen to fill series, and some have never been made.", "series": ["The ions of MCl2(NMe3), in the gas", "The ions of In(NMe3)X2, in the gas", "The ions of InCl2L (L neutral), in the gas", "The ions of InClₙ(NMe3), in the gas"], "method": {"structure": "The lowest form found of the neutral, a doublet, from starts that the learned potential OrbMol-v2 proposed. It was relaxed in ωB97X-D3(BJ), in PySCF.", "cross_section": "The binary-encounter-Bethe (BEB) model of Kim and Rudd (Phys. Rev. A 50, 3954), a formula with no fitted constant, on the binding and kinetic energies of Hartree–Fock orbitals from PySCF 2.15.1. Those are in def2-TZVP. The level with the largest share (98%) of the orbital that ωB97X-D3(BJ)'s ion lacks is moved to ωB97M-V's vertical ionisation energy, as is any that lies above that, and the others keep Hartree–Fock's energies, which are often too deep. The rates depend strongly on those levels, so they're rougher than the peak. It's the total over all the ions that a collision gives, but leaves out excitation followed by autoionisation. Orbitals of like energies are listed together. Atoms beyond Ne have that basis uncontracted, and SBKJC core potentials, after Huo and Kim (Chem. Phys. Lett. 319, 576). Ionisation from those cores is left out.", "on_G₀W₀'s_levels": "The same sum, on ωB97X-D3(BJ)'s orbitals in that basis, with their binding energies from PySCF's G₀W₀ (density-fitted, by analytic continuation), and with no level moved. Each estimates a band of the photoelectron spectrum, without spin–orbit coupling, though beyond about 20 eV a real band often breaks up into satellites. Levels that DFT puts deeper than 40 eV only keep DFT's energies, and are marked so. A level's make-up is Löwdin's, in the free atoms' orbitals. Each spin has levels of its own, which only roughly stand for the ion's multiplets.", "dipole_and_polarisability": "ωB97M-V without its VV10 term, in PySCF, with all electrons in x2c-TZVPPall and diffuse functions. The polarisability is the electronic part alone, from the dipole in small static fields."}, "checks_against_measurements": ["On 13 measured peak cross sections of main-group molecules (etchants, CO2 and halides of Si, Ga, Ge and Sn), BEB on Hartree–Fock's levels is off by a mean of 1.54 Å² (20.6%), and it misses the limits that were set beforehand (20% in values, 50% in their differences, and 85% of those with the right sign). Its mean signed error is -9.8%, and its largest is 3.71 Å². Its differences between related molecules are 38% off, and 10 of the 11 that are clearly not zero have the right sign. On those 13, BEB on G₀W₀'s levels is off by 22.7%, and misses the limits too. On 7 more (alcohols, oxides of nitrogen and C2H2), which are too few to judge, the two are off by 12.5% and 20.6%, or 16.1% and 19.5% with a rough value for SiMe4.", "The rates, and the cross sections away from the peak, aren't checked.", "On 240 measured photoelectron bands up to 20 eV, of 50 small closed-shell molecules with no metal (matched in order), G₀W₀ is off by a mean of 0.24 eV (1.6%) and at most 1.0 eV, which passes the limit of 3% that was set beforehand. On 58 measured first bands of closed shells, many with heavy atoms, G₀W₀ is off by a mean of 0.15 eV (1.3%) and at most 0.5 eV, which passes the limit of 3% that was set beforehand. Radicals' aren't checked.", "On 16 measured polarisabilities (of hydrides, halides, three metallocenes and OsO4), ωB97M-V is off by a mean of 0.31 Å³ (3.6%), which passes the limit of 6% that was set beforehand, as do its trends. It had no case like this one, so this counts as unchecked."], "vertical_ionisation_energy_eV": {"ωB97M-V": 7.74, "PBE0-D3(BJ)": 7.69, "r²SCAN-D4": 7.72, "B2GP-PLYP-D3(BJ)": 7.71, "CCSD(T)": 7.73}, "Hartree–Fock_orbitals_[binding_eV,kinetic_eV,electrons]": [[8.3, 22.1, 1, "moved to the ionisation energy"], [11.5, 23.9, 4], [11.5, 31.5, 1], [11.7, 22.7, 1], [11.7, 27.9, 1], [11.9, 22.2, 1], [12.1, 24.6, 1], [12.1, 31.3, 1], [12.3, 35.3, 1], [12.7, 24.7, 1], [14.0, 24.1, 1], [14.7, 22.8, 1], [15.0, 35.0, 4], [15.3, 29.8, 2], [16.1, 27.9, 4], [18.4, 31.4, 4], [19.3, 27.4, 2], [23.3, 39.4, 2], [27.1, 41.3, 3], [27.2, 51.4, 4], [27.6, 60.5, 1], [28.4, 120.8, 6], [29.2, 77.9, 4], [35.1, 46.7, 2], [97.9, 89.6, 6], [145.1, 59.7, 2], [307.1, 435.9, 6], [425.5, 601.9, 2]], "BEB_cross_section_Å²": {"8 eV": 0.0386, "10 eV": 0.35, "12 eV": 0.797, "15 eV": 2.92, "20 eV": 7.2, "30 eV": 13.4, "50 eV": 18.8, "70 eV": 20.0, "100 eV": 19.5, "200 eV": 15.6, "500 eV": 9.27, "1000 eV": 5.66}, "its_peak": {"eV": 75, "Å²": 20.0}, "BEB_rate_coefficient_for_Maxwellian_electrons_m³_per_s": {"kT = 2 eV": {"value": 6e-16, "with_the_methods'_highest_and_lowest_ionisation_energies": [6e-16, 6.1e-16]}, "kT = 3 eV": {"value": 4.3e-15, "with_the_methods'_highest_and_lowest_ionisation_energies": [4.3e-15, 4.3e-15]}, "kT = 5 eV": {"value": 2.7e-14, "with_the_methods'_highest_and_lowest_ionisation_energies": [2.7e-14, 2.7e-14]}, "kT = 10 eV": {"value": 1.4e-13, "with_the_methods'_highest_and_lowest_ionisation_energies": [1.4e-13, 1.4e-13]}}, "on_G₀W₀'s_levels": {"G₀W₀_levels_[binding_eV,kinetic_eV,electrons,make-up]": [[7.9, 24.8, 1, "38% In 5s, 27% Cl 3p"], [10.7, 24.3, 4, "98% Cl 3p"], [10.7, 32.5, 2, "67% Cl 3p, 21% N 2p"], [11.0, 22.7, 2, "90% Cl 3p"], [11.2, 30.8, 1, "52% Cl 3p, 22% N 2p"], [11.3, 25.1, 1, "89% Cl 3p"], [11.3, 34.0, 1, "39% Cl 3p, 29% N 2p"], [11.8, 25.4, 1, "90% Cl 3p"], [13.3, 23.8, 1, "51% Cl 3p, 26% In 5s"], [13.8, 23.7, 1, "43% Cl 3p, 31% In 5s"], [14.1, 34.6, 4, "50% C 2p, 30% H 1s"], [14.4, 31.3, 2, "56% C 2p, 38% H 1s"], [15.2, 28.6, 4, "60% C 2p, 34% H 1s"], [17.1, 32.5, 4, "49% C 2p, 22% H 1s"], [17.6, 27.4, 2, "44% C 2p, 26% N 2p"], [20.9, 40.8, 2, "36% H 1s, 24% C 2s"], [23.2, 74.5, 3, "50% In 4d, 36% Cl 3s"], [23.9, 68.9, 4, "38% In 4d, 24% C 2s"], [24.1, 66.9, 1, "34% In 4d, 31% C 2s"], [24.6, 91.0, 2, "65% In 4d"], [24.6, 103.0, 2, "79% In 4d"], [24.6, 119.3, 2, "98% In 4d"], [24.7, 53.5, 3, "53% Cl 3s, 40% In 4d"], [24.7, 60.0, 1, "47% Cl 3s, 46% In 4d"], [30.0, 47.4, 2, "44% N 2s, 24% C 2s"], [85.4, 89.8, 6, "100% In 4p", "DFT's"], [128.5, 60.5, 2, "100% In 4s", "DFT's"], [281.1, 435.5, 6, "99% C 1s", "DFT's"], [394.3, 601.5, 2, "100% N 1s", "DFT's"]], "BEB_cross_section_Å²": {"8 eV": 0.00912, "10 eV": 0.284, "12 eV": 1.28, "15 eV": 3.93, "20 eV": 8.89, "30 eV": 15.9, "50 eV": 21.5, "70 eV": 22.6, "100 eV": 21.9, "200 eV": 17.4, "500 eV": 10.3, "1000 eV": 6.26}, "its_peak": {"eV": 72, "Å²": 22.6}, "BEB_rate_coefficient_for_Maxwellian_electrons_m³_per_s": {"kT = 2 eV": 7.3e-16, "kT = 3 eV": 5.4e-15, "kT = 5 eV": 3.3e-14, "kT = 10 eV": 1.6e-13}, "agreement": "Its first level, at 7.93 eV, is 2% above ωB97M-V's vertical ionisation energy. Its peak is 13% above that on Hartree–Fock's levels, and its rate at kT = 3 eV is 26% above theirs."}, "in_ωB97M-V": {"dipole_moment_D": 6.25, "mean_polarisability_Å³": 17.6}, "atoms_in_ωB97X-D3(BJ)_Å": "In 0.000 0.000 0.000; Cl 1.417 -0.903 -1.685; Cl -2.320 -0.104 -0.518; C -0.497 -3.033 0.484; N 0.002 -1.920 1.313; C 1.383 -2.182 1.749; C -0.886 -1.697 2.465; H -0.512 -3.970 1.069; H 0.157 -3.154 -0.390; H -1.512 -2.798 0.137; H 2.026 -2.296 0.866; H 1.432 -3.100 2.361; H 1.748 -1.334 2.347; H -1.895 -1.458 2.103; H -0.513 -0.852 3.061; H -0.928 -2.596 3.106", "run_times": ["ωB97X-D3(BJ) relaxations of a neutral species, with its vibrations, and its single points in four functionals and with spin–orbit coupling, and its ions at that structure, its Hartree–Fock orbitals and its dipole in small fields, in PySCF (16 atoms): 1,280 s on 8 vCPUs (AMD EPYC).", "ωB97X-D3(BJ) single points of a neutral and its cation, with the neutral's Hartree–Fock orbitals and G0W0 levels, in PySCF (16 atoms): 266 s on 8 vCPUs (Intel Xeon)."]}